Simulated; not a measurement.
{"formula": "Ti6MnCo5", "space_group": "Immm", "property": "electric field gradients and quadrupole couplings", "method": {"name": "r²SCAN", "program": "dft", "known_error": "In our tests on 74 crystals, none a known magnet or with a U, 83 quadrupole couplings lay typically 10% from the measured ones, but small ones can be far off, and in four salts with nearly degenerate d orbitals Fe's Mössbauer splittings were mostly 1.6 to 3 times too large."}, "notes": ["The gradients are for atoms at rest. Vzz is the tensor's principal value of largest size. A coupling is the size of eQVzz/h, for the isotope's tabulated quadrupole moment Q (Stone, IAEA, INDC(NDS)-0833, 2021). A site's number counts its element's sites in the structure's order.", "The gradients are those of the magnetic state, whose order, uneven filling of the orbitals or slight distortion can give a site a gradient or an asymmetry that the structure's symmetry forbids. Where it makes a site's atoms differ, the largest is given. An NQR line leaves out the hyperfine field of that order, which would split it.", "The remaining notes are on the crystal's structure and ground state.", "r²SCAN puts the magnetic metals Cr, Fe and Co too low in energy beside many of their compounds, so one that has been made can seem unstable, most of all where that element is among its competing phases.", "r²SCAN can give a metal moments that are too large, or that the real one lacks, and can choose the wrong order."], "caution": "Some of these results are doubtful; see the notes after them.", "values": {"sites": {"Ti1": {"Vzz_1e21_V_per_m2": -0.72, "asymmetry": 0.38, "isotope": "49Ti", "quadrupole_coupling_size_MHz": 4.33, "highest_NQR_line_MHz": 0.914}, "Ti2": {"Vzz_1e21_V_per_m2": -0.69, "asymmetry": 0.05, "isotope": "49Ti", "quadrupole_coupling_size_MHz": 4.13, "highest_NQR_line_MHz": 0.885}, "Mn": {"Vzz_1e21_V_per_m2": -0.22, "asymmetry": 0.07, "isotope": "55Mn", "quadrupole_coupling_size_MHz": 1.75, "highest_NQR_line_MHz": 0.524}, "Co1": {"Vzz_1e21_V_per_m2": -2.2, "asymmetry": 0.13, "Vzz_axis": "along b", "isotope": "59Co", "quadrupole_coupling_size_MHz": 22.4, "highest_NQR_line_MHz": 4.79}, "Co2": {"Vzz_1e21_V_per_m2": 1.05, "asymmetry": 0.24, "Vzz_axis": "along b", "isotope": "59Co", "quadrupole_coupling_size_MHz": 10.6, "highest_NQR_line_MHz": 2.26}, "Co3": {"Vzz_1e21_V_per_m2": 0.05, "asymmetry": 0.18, "Vzz_axis": "along a", "isotope": "59Co", "quadrupole_coupling_size_MHz": 0.526, "highest_NQR_line_MHz": 0.112}}}, "structure": {"cell": {"a": 4.22, "b": 5.951, "c": 12.651}, "sites": [["Ti", "4g", 0, 0.2462, 0], ["Ti", "8l", 0, 0.2522, 0.335], ["Mn", "2b", 0, 0.5, 0.5], ["Co", "2c", 0.5, 0.5, 0], ["Co", "4i", 0, 0, 0.1668], ["Co", "4j", 0.5, 0, 0.3329]], "relaxed_in": "r²SCAN", "starting_structure": "a calculated one from the Alexandria database"}, "ground_state": {"method": "r²SCAN", "program": "dft", "energy_above_hull_meV_per_atom": 1, "magnetic_order": "ferromagnetic"}, "notes_on_the_results": {"notes": ["At Co3, a coarser mesh of k-points changes the gradient by 74%.", "By Löwdin's projections, Co1's d orbitals hold 7.81 electrons, and dxy + dx²−y² − (dxz + dyz)/2 − dz² is −0.01, with z along the axis of Vzz; Co2's d orbitals hold 7.80 electrons, and dxy + dx²−y² − (dxz + dyz)/2 − dz² is 0.00, with z along the axis of Vzz; Co3's d orbitals hold 7.81 electrons, and dxy + dx²−y² − (dxz + dyz)/2 − dz² is 0.00, with z along the axis of Vzz. These counts move charge from anions to cations, so they compare only between sites with like neighbours, and to about 0.03 electron. A positive imbalance makes Vzz more positive, but uneven p orbitals, which aren't counted, often outweigh it.", "At Ti1, Ti2 and Mn, a coarser mesh of k-points may change the gradient by up to a quarter, or by 0.04 × 10²¹ V/m² where it is small."]}, "run_times": {"this_property": ["r²SCAN single point with electric field gradients, 2 runs (12 atoms, spin-polarised): 52 s (540 k-points) and 1.9 min (1,125 k-points) on 16 vCPUs (Intel Xeon).", "r²SCAN single point (12 atoms, 540 k-points, spin-polarised): 33 s on 16 vCPUs (AMD EPYC).", "Together these used 53 vCPU-minutes."]}}